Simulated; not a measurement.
{"formula": "C10H12Br2CuN4O2", "space_group": "P-1", "property": "orbital make-up of the electronic states", "method": {"name": "r²SCAN+rVV10, with Löwdin's projections of the states", "program": "our DFT code", "known_error": "In our tests on 61 crystals, our DFT code and VASP agreed within 0.05 eV on a centre and 1 point on a share nine times in ten, but another choice of orbitals often changes a share by 10 to 60% of itself, and typically moves a centre by 0.1 eV, or by 0.3 for an early metal's d and 0.7 for a metal's p."}, "notes": ["Our DFT code projects the states on free atoms' orbitals, made orthogonal by Löwdin's method, and our own script averages over energy, so counts and shares are approximate.", "A shell's centre is the mean energy of the middle 80% of its filled states, over all its element's atoms, and its marks are the means around their 10% and 90% points. Its count includes its share of the bonds, so a formally empty shell has one too.", "What a shell has below the lowest energy that is counted, as in the 2s bands of N, O and F, is left out, so its count can be short.", "Energies are from the valence-band top, and states are counted down to −12 eV. A shell may have gaps between its marks, so its centre is a mean and needn't be a level. Weight in a distant band can pull a mark far out, and the centre too.", "The shares of the highest filled and the lowest empty state are means over any states that are degenerate with them. Those within 0.3 eV can differ, since a flatter band nearby can outweigh that state.", "The rest of the states lies in shells that aren't named, such as most elements' outer s, or in no orbital, as between the atoms. Most metals' empty p shells aren't projected on, so their neighbours' counts and shares take in part of that weight.", "These states are calculated without spin–orbit coupling, which would split Br 4p.", "The remaining notes are on the crystal's structure and ground state.", "r²SCAN binds monovalent Cu in halides too weakly against divalent Cu and the metal, by 0.3 to 0.5 eV for each Cu atom in our tests against measurement. So it makes the real CuCl, CuBr and CuI unstable, and halides with less Cu too stable.", "Without a U, the gap in r²SCAN+rVV10 of a compound with moments on an open d shell can be several times too narrow.", "r²SCAN+rVV10 can choose the wrong magnetic order, or give one to a crystal that really has none."], "values": {"filled_shells": {"Cu 3d": {"electrons_per_atom": 9.4, "centre_eV": -2.39, "lower_mark_eV": -4.1, "upper_mark_eV": -1.0}, "C 2p": {"electrons_per_atom": 2.5, "centre_eV": -5.93, "lower_mark_eV": -9.4, "upper_mark_eV": -1.8}, "O 2p": {"electrons_per_atom": 4.1, "centre_eV": -5.12, "lower_mark_eV": -8.6, "upper_mark_eV": -1.7}, "N 2p": {"electrons_per_atom": 3.3, "centre_eV": -4.85, "lower_mark_eV": -9.3, "upper_mark_eV": -1.7}, "H 1s": {"electrons_per_atom": 0.7, "centre_eV": -6.11, "lower_mark_eV": -9.5, "upper_mark_eV": -3.2}, "Br 4p": {"electrons_per_atom": 5.6, "centre_eV": -1.54, "lower_mark_eV": -3.4, "upper_mark_eV": -0.6}}, "shares_within_0.3_eV_of_the_valence_band_top_percent": {"Br 4p": 48, "Cu 3d": 23, "N 2p": 14, "C 2p": 6, "H 1s": 2, "O 2p": 1, "the rest": 6}, "shares_within_0.3_eV_of_the_conduction_band_bottom_percent": {"Cu 3d": 48, "Br 4p": 28, "N 2p": 12, "C 2p": 3, "H 1s": 1, "the rest": 7}, "shares_of_the_highest_filled_state_percent": {"Br 4p": 57, "Cu 3d": 19, "N 2p": 10, "C 2p": 7, "O 2p": 1, "H 1s": 1, "the rest": 5}, "shares_of_the_lowest_empty_state_percent": {"Cu 3d": 49, "Br 4p": 27, "N 2p": 12, "C 2p": 4, "H 1s": 1, "the rest": 7}}, "structure": {"cell": {"a": 3.866, "b": 7.376, "c": 11.442, "alpha": 88.67, "beta": 88.05, "gamma": 81.06}, "sites": [["Cu", "1a", 0, 0, 0], ["C", "2i", 0.0138, 0.4327, 0.7501], ["C", "2i", 0.0396, 0.3295, 0.8526], ["C", "2i", 0.1347, 0.9085, 0.244], ["C", "2i", 0.1709, 0.7972, 0.3454], ["C", "2i", 0.309, 0.762, 0.5447], ["O", "2i", 0.2887, 0.8709, 0.4386], ["N", "2i", 0.0333, 0.843, 0.146], ["N", "2i", 0.0927, 0.6287, 0.3496], ["H", "2i", 0.0814, 0.57, 0.7495], ["H", "2i", 0.0562, 0.7198, 0.5663], ["H", "2i", 0.1229, 0.3812, 0.9329], ["H", "2i", 0.1922, 0.0475, 0.2425], ["H", "2i", 0.3813, 0.8511, 0.611], ["H", "2i", 0.5074, 0.6404, 0.5351], ["Br", "2i", 0.4342, 0.7737, 0.9038]], "relaxed_in": "r²SCAN+rVV10", "starting_structure": "a measured one from the Crystallography Open Database"}, "ground_state": {"method": "r²SCAN+rVV10", "program": "our DFT code", "energy_above_hull_meV_per_atom": 281, "magnetic_order": "antiferromagnetic"}, "run_times": {"this_property": ["Our DFT code, r²SCAN+rVV10 single point with density of states (62 atoms, 48 k-points, 320-point k-mesh for the density of states, spin-polarised): 3.7 min on 16 vCPUs (AMD EPYC)."]}}